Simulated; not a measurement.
{"property": "XPS core-level shifts at a defect", "host": "zinc-blende AlAs", "formula": "AlAs", "space_group": "F-43m", "defect": "an interstitial H", "symbol": "H_i(-1)", "charge": -1, "series": ["Core-level shifts of the host's atoms around an interstitial guest in zinc-blende AlAs"], "method": "Every value is calculated by DFT, and not measured, in the plane-wave PAW program VASP 6.6.1. The cell has 216 sites, on a lattice from r²SCAN in our DFT code, with one mean-value k-point, a cutoff of 320 eV and the PAW files Al_GW, As_GW and H. The start is the lowest state of this charge in an earlier search of many sites, shapes and spins, in r²SCAN and HSE06. Its relaxation is in the meta-GGA r²SCAN, as a closed shell. That state's bonds, charges and core levels are used to choose at most three atoms, within 5.5 Å of the defect. On that structure, r²SCAN, the screened hybrid HSE06 and the GGA PBEsol give each one's binding energy as the difference of two total energies (ΔSCF), without and with a whole core hole. Its electron leaves the cell, the valence electrons relax, and the atoms and the other core electrons are held. The hole has no spin, and there is no spin–orbit coupling. Such an energy holds a constant of the PAW file, so only its shift is given, from a reference in the same supercell. Our own code aligns each cell with the perfect one by its far atoms' core levels, and takes out the potential of a charged defect's images, as Kumagai and Oba's point charges (Phys. Rev. B 89, 195205) in the crystal's calculated static permittivity. Bader charges are from critic2, with the smooth valence density summed in the whole density's basins, so they can differ from all-electron ones. The warm-ups start from neutral atoms' density, which in a charged cell draws a harmless warning from VASP's mixer (BRMIX).", "definitions": "A positive shift is to a higher binding energy. It's that between two peaks of one sample, with one Fermi level, in the limit of few defects. A defect that moves the Fermi level also moves all the peaks together, which isn't counted. A charged defect's own potential is counted, with no screening by free carriers or by a nearby defect of the other sign. The initial-state part is from the Kohn–Sham core level in the ground state, and the screening part is the rest, which is negative where the electrons screen the hole better than at the reference. The final state is the one that an SCF with a closed shell reached, and there are no satellites, widths or intensities. Few atoms lie beside a dilute defect, so a shift doesn't show that its peak could be seen. A small v is a vacancy.", "lab_check": "This method missed its lab check, whose mark was a mean miss of 25%. On 36 shifts of a host's atom with one or two known bonds changed, r²SCAN's mean miss was 0.63 eV, or 56% of the measured shifts' mean size (59% in HSE06 and 52% in PBEsol). Of the 34 that were measured at 0.3 eV or more, it gave 33 the right sign and 1 almost no shift, but it gave the smaller shift of Si–H in silicon the wrong sign. All are lines of O, C, Si, Ge or As, so no metal's line was checked, and none was measured at a lone defect in a bulk crystal. They are of the same bond at a surface, at an interface or in a film, where its strain, screening and charge differ. Our shift was too large in 13 of the 14 where our defect was charged (mostly O–H), and too small in 15 of the 22 where it was neutral. On 6 shifts between two forms of a guest, mostly in heavily doped or implanted samples, r²SCAN's mean miss was 2.55 eV (89%), with every sign right. Most of that miss is from two shifts in SiO₂ between forms of opposite charge, which it made about 2.5 times too large.", "known_error": "In our tests in r²SCAN, a cell about twice as large moved 35 shifts at 16 charged defects by a mean 0.02 eV (1.5% of their mean size) and at most 0.08, and 12 shifts at 6 neutral ones by a mean 0.04 eV (6%) and at most 0.15, at a deep defect in silicon. A cutoff of 600 eV with harder PAW files for the light elements moved 20 shifts by a mean 0.01 eV (0.7%). Like atoms' core levels in the perfect cells differ by up to 0.04 eV, and mostly by under 0.01, so a shift of under 0.1 eV means little. Searching 61 defects again, with three times the random moves, found a lower state at 7 of their 183 stable charges (4%).", "notes": ["H has no core level.", "With one k-point, atoms that should be alike beside a deep defect in silicon can differ in their places and shifts, and the most shifted of them is the one given. This host has shown the same error.", "In our tests on a few gas molecules, the frozen core of this PAW file for Al put two Al 2p shifts a mean 0.15 eV (12%) off all-electron ΔSCF's in PySCF.", "This PAW file for As freezes the shallow 3d shell that holds the hole, which can put its shifts off, above all beside O or F. "], "lines": [{"line": "Al 2p", "atom": "Al2", "which": "the Al whose bonds the defect changes most, or one of several such, which is on or near a site of its own, 1.9 Å from the nearest part of the defect", "neighbours_in_r²SCAN": "1 H at 1.86 Å and 4 As at 2.44 to 2.70 Å", "Bader_charge_in_r²SCAN_e": 2.04, "against": "the line of Al in the perfect crystal", "shift_eV": {"r²SCAN": -0.44, "HSE06": -0.43, "PBEsol": -0.43}, "agreement_between_methods": "The three methods agree on the sign. They span 0.01 eV, or 2% of their mean size.", "parts_in_r²SCAN_eV": {"initial_state": -0.45, "screening": 0.01}, "alignment_and_images_included_in_r²SCAN_eV": -0.22, "reference_sites_in_r²SCAN": [{"neighbours": "4 As at 2.46 Å", "Bader_charge_e": 1.99}]}, {"line": "As 3d", "atom": "As6", "which": "of the As at and around the defect, the one with the largest initial-state shift, which is on or near a site of its own, 2.8 Å from the nearest part of the defect", "neighbours_in_r²SCAN": "4 Al at 2.41 to 2.44 Å", "Bader_charge_in_r²SCAN_e": -1.99, "against": "the line of As in the perfect crystal", "shift_eV": {"r²SCAN": -0.59, "HSE06": -0.59, "PBEsol": -0.53}, "agreement_between_methods": "The three methods agree on the sign. They span 0.06 eV, or 11% of their mean size.", "parts_in_r²SCAN_eV": {"initial_state": -0.57, "screening": -0.02}, "alignment_and_images_included_in_r²SCAN_eV": -0.22, "reference_sites_in_r²SCAN": [{"neighbours": "4 Al at 2.46 Å", "Bader_charge_e": -1.99}]}], "structure_in_r²SCAN": {"shape": "One H lies between the sites, with 2 Al at 1.86 to 1.88 Å.", "largest_force_eV_per_Å": 0.02, "triplet_above_the_closed_shell_at_this_structure_and_k_point_eV": 2.07, "nearest_and_most_shifted_atoms": {"columns": "atom, x, y and z (Å from the defect's middle), Bader charge (e), and initial-state shift (eV; Al 2p and As 3d) from its own site in the perfect crystal, or for one of the defect's own atoms from its reference", "rows": ["H1 0.000 0.000 0.000 -0.80 –", "Al2 -1.139 0.939 -1.139 +2.04 -0.45", "Al3 1.149 0.946 1.149 +2.04 -0.45", "Al4 1.421 -1.683 -1.419 +2.00 -0.37", "Al5 -1.419 -1.683 1.421 +2.00 -0.37", "As6 0.003 2.768 0.003 -1.99 -0.57", "As7 -2.897 -0.304 0.040 -1.98 -0.40", "As8 0.040 -0.304 -2.897 -1.98 -0.40", "As9 2.898 -0.302 -0.038 -1.98 -0.40", "As10 -0.038 -0.302 2.898 -1.98 -0.40", "As11 0.001 -3.117 0.001 -1.98 -0.28", "Al12 1.447 4.053 -1.443 +2.00 -0.32", "Al13 -1.443 4.053 1.447 +2.00 -0.32", "As14 -2.724 2.439 -2.724 -1.93 -0.51", "As15 2.729 2.443 2.729 -1.94 -0.51", "Al16 -4.275 1.147 1.431 +2.00 -0.26"]}, "primitive_cell_Å": ["2.8394 -2.8394 0.0000", "-2.8394 0.0000 -2.8393", "2.8394 2.8394 0.0000"], "supercell_matrix": [[-3, -6, -3], [-3, 0, 3], [-3, 0, -3]], "nearest_image_Å": 17}, "run_times": ["r²SCAN relaxation in VASP, with core levels and a triplet's single point (217 atoms): 795 s on 16 vCPUs (AMD EPYC).", "r²SCAN relaxation of the perfect cell in VASP, with core levels (216 atoms): 472 s on 16 vCPUs (AMD EPYC).", "r²SCAN single point in VASP, and its Bader charges in critic2, 2 runs (216 to 217 atoms): 317 to 373 s each on 16 vCPUs (AMD EPYC).", "r²SCAN single points without a core hole and with each, in VASP, from a semilocal warm-up, 3 runs (216 to 217 atoms): 635 to 664 s each on 16 vCPUs (AMD EPYC).", "HSE06 single point without a core hole, in VASP, from a semilocal warm-up, 2 runs (216 to 217 atoms): 947 to 1,017 s each on 16 vCPUs (AMD EPYC).", "HSE06 single point with a core hole, in VASP, from a semilocal warm-up, 4 runs (216 to 217 atoms): 1,748 to 1,848 s each on 16 vCPUs (AMD EPYC).", "PBEsol single points without a core hole and with each, in VASP, from a semilocal warm-up, 3 runs (216 to 217 atoms): 235 to 502 s each on 16 vCPUs (AMD EPYC).", "PBEsol single point without a core hole, in VASP, from a semilocal warm-up (216 atoms): 310 s on 16 vCPUs (AMD EPYC)."]}